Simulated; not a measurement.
{"formula": "MnGa2S4", "space_group": "I-4", "property": "lattice thermal conductivity", "of": {"temperature_K": 300}, "method": {"name": "the phonons' Boltzmann equation with three-phonon, four-phonon and isotope scattering but none by spins, and wave-like tunnelling between branches, on forces from r²SCAN", "program": "The DFT code, phono3py 4.13 and FourPhonon 1.3, with our own scripts for the force constants", "known_error": "In our test of r²SCAN near 300 K on 44 crystals that are bonded in three dimensions, it lay typically 13% above single crystals' measured values and 50% above polycrystals', and one in ten was off by a factor of 2. None of those was a metal or a magnet, or held hydrogen."}, "notes": ["The crystal is taken as perfectly ordered, and any mixing of its elements on one kind of site, as in a solid solution, would usually lower the conductivity, and greatly if their masses differ widely.", "The conductivity is a mean over directions, for the perfect lattice as it is at 0 K, whether or not that survives to this temperature.", "The force constants were fitted to the forces in 100 randomly displaced supercells, with Born charges found by perturbation theory with PBEsol+U, on the crystal as relaxed in that, with a U of 3.9 eV on Mn.", "The strongest bonds set the cubic forces' share, which says little of a loosely held atom.", "The carriers' medians are weighted by the heat that each mode carries, and that of the free path needn't be the product of the other two. These medians follow whichever modes still carry the heat, so more scattering can raise them.", "Branches are counted from the lowest at each wavevector.", "The phonons' mesh has 1,694 wavevectors, and a listed mode's share of the heat is that of all its equivalent wavevectors together. The modes nearest Γ also stand for the longer waves that the mesh misses, so their shares, and those of the lowest frequencies, depend on the mesh.", "Tunnelling between branches is in the conductivity, and is left out of the shares of the heat and of the medians.", "The grains' walls are taken to scatter every phonon. The values by axis within one grain have the bulk crystal's tunnelling.", "An element's sites are numbered in the order in which the structure lists them.", "The heat capacity and the diffusivity too are the vibrations' alone.", "Wavevectors q are in the reciprocal axes of the conventional cell.", "The remaining notes are on the crystal's structure and ground state.", "r²SCAN can choose the wrong magnetic order, or give one to a crystal that really has none."], "caution": "The crystal's structure or ground state is in some doubt; see the notes after the results.", "values": {"conductivity_W_per_m_K": 12, "conductivity_by_axis_W_per_m_K": {"a": 10, "b": 10, "c": 15}, "isotopically_pure_conductivity_W_per_m_K": 12, "conductivity_in_100_nm_grains_W_per_m_K": 5.3, "conductivity_by_axis_within_one_100_nm_grain_W_per_m_K": {"a": 4.5, "b": 4.5, "c": 6.8}, "frequency_below_which_heat_is_carried_in_100_nm_grains_cm-1": {"50%": 60, "90%": 101}, "percent_of_heat_by_the_lowest_three_branches_in_100_nm_grains": 86, "lattice_thermal_diffusivity_mm2_per_s": 6.9, "isochoric_heat_capacity_MJ_per_m3_K": 1.69, "heat_carriers": {"median_free_path_nm": 120, "median_speed_km_per_s": 2.7, "median_lifetime_ps": 41, "percent_of_heat_capacity_that_carries_half_the_heat": 1.1}, "frequency_below_which_heat_is_carried_cm-1": {"50%": 49, "90%": 83}, "percent_of_heat_by_frequency_cm-1": {"0 to 20": 9, "20 to 30": 14, "30 to 40": 16, "40 to 50": 13, "50 to 60": 17, "60 to 70": 13, "70 to 80": 7, "80 to 90": 4, "90 to 100": 3, "over 100": 5}, "percent_of_heat_by_branch": {"1": 33, "2": 29, "3": 31, "4": 2, "5": 1, "6": 1, "7 to 21": 2}, "modes_that_carry_the_most_heat": [{"branch": 3, "at": "q = (1/11, 0, 1/7)", "equivalent_wavevectors": 8, "frequency_cm-1": 35, "speed_km_per_s": 4.7, "lifetime_ps": 88, "percent_of_heat": 3.5}, {"branch": 3, "at": "q = (1/11, 0, 0)", "equivalent_wavevectors": 4, "frequency_cm-1": 23, "speed_km_per_s": 4.1, "lifetime_ps": 180, "percent_of_heat": 3.3}, {"branch": 1, "at": "q = (1/11, 0, 0)", "equivalent_wavevectors": 4, "frequency_cm-1": 15, "speed_km_per_s": 2.8, "lifetime_ps": 290, "percent_of_heat": 2.5}, {"branch": 3, "at": "q = (0, 0, 1/7)", "equivalent_wavevectors": 2, "frequency_cm-1": 20, "speed_km_per_s": 4.4, "lifetime_ps": 250, "percent_of_heat": 2.0}, {"branch": 2, "at": "q = (1/11, 0, 0)", "equivalent_wavevectors": 4, "frequency_cm-1": 17, "speed_km_per_s": 3.0, "lifetime_ps": 190, "percent_of_heat": 1.9}, {"branch": 2, "at": "q = (1/11, 0, 1/7)", "equivalent_wavevectors": 8, "frequency_cm-1": 23, "speed_km_per_s": 3.1, "lifetime_ps": 100, "percent_of_heat": 1.8}, {"branch": 1, "at": "q = (1/11, 0, 1/7)", "equivalent_wavevectors": 8, "frequency_cm-1": 14, "speed_km_per_s": 2.1, "lifetime_ps": 240, "percent_of_heat": 1.8}, {"branch": 3, "at": "q = (1/11, 1/11, 1/7)", "equivalent_wavevectors": 8, "frequency_cm-1": 46, "speed_km_per_s": 4.7, "lifetime_ps": 48, "percent_of_heat": 1.7}], "heat_capacity_weighted_anharmonic_linewidth_percent_of_frequency": 0.94, "cubic_forces_at_classical_thermal_displacements_percent_of_harmonic": 19, "four_phonon_percent_of_heat_carrying_phonons_scattering": 9, "tunnelling_percent_of_conductivity": 1}, "structure": {"cell": {"a": 5.457, "c": 10.281}, "sites": [["Mn", "2a", 0, 0, 0], ["Ga", "2b", 0, 0, 0.5], ["Ga", "2c", 0, 0.5, 0.25], ["S", "8g", 0.2394, 0.24, 0.369]], "relaxed_in": "r²SCAN", "starting_structure": "a calculated one from the Materials Project"}, "ground_state": {"method": "r²SCAN", "program": "dft", "energy_above_hull_meV_per_atom": 0, "magnetic_order": "antiferromagnetic"}, "notes_on_the_results": {"notes": ["The forces are those of the antiferromagnetic state that was calculated, at 0 K. Its spins then have less symmetry than the crystal, so the fit averages the force constants over their domains, and misses the harmonic forces by 0.8%. Heat that the spins carry is left out, and so is their scattering of phonons. That scattering would lower the lattice's part, above all where the spins are disordered. In our test at 300 K, MnF₂, MnO and MnTe, and NiO and Fe₂O₃ with a U, came out at 0.7 to 1.4 times their measured conductivities, but Cr₂O₃ at 3.4 times.", "The conductivity would be 10% higher without four-phonon scattering, and unchanged in the relaxation-time approximation.", "Our own correction for the longest sound waves, which phono3py's mesh samples poorly, gives 10% of the conductivity.", "By the fitted force constants, the lowest optical mode at Γ is 106 cm⁻¹, moving the atoms mostly perpendicular to c, with 43% of its kinetic energy on S, 33% on Mn and 25% on Ga (20% on Ga2); and the lowest mode of the waves that double the cell, at q = (1/2, 0, 1/2), is 53 cm⁻¹, with 47% of its kinetic energy on Ga (27% on Ga2 and 20% on Ga1), 34% on S and 20% on Mn.", "A separate calculation of its harmonic spectrum, by frozen waves, found no imaginary mode at its own wavevectors.", "The remaining notes are on the crystal's structure and ground state.", "Without a U, the gap in r²SCAN of a compound with moments on an open d shell can be several times too narrow."]}, "run_times": {"this_property": ["Drawing of randomly displaced supercells: 1 s on 4 vCPUs (AMD EPYC).", "r²SCAN single point, 104 runs (spin-polarised): from 13 s (42 atoms, 2×2×2 k-mesh) to 73 s (42 atoms, 3×3×3 k-mesh) on 16 vCPUs, summing to 50 min.", "PBEsol+U single point (14 atoms, 32 k-points, spin-polarised): 23 s on 4 vCPUs (AMD EPYC).", "PBEsol+U single point (14 atoms, 140 k-points, spin-polarised): 16 s on 16 vCPUs (AMD EPYC).", "PBEsol+U relaxation (14 atoms, 32 k-points, spin-polarised, 6 steps): 14 s on 16 vCPUs (AMD EPYC).", "PBEsol+U single point with band energies, 2 runs (14 atoms, 140 k-points, spin-polarised): 21 s (bands at 14 k-points) and 30 s (bands at 100 k-points) on 16 vCPUs.", "PBEsol+U DFPT permittivity and Born charges with their ground state (14 atoms, 60 k-points, 576-point k-mesh for the field's response in a reduced basis, spin-polarised): 11 min on 32 vCPUs (AMD EPYC).", "phono3py and FourPhonon, phonon Boltzmann transport with three-phonon scattering and randomly sampled four-phonon processes, after a fit of force constants to given forces (7 atoms, 1,694 three-phonon q-points): 7.6 min on 16 vCPUs (AMD EPYC).", "Together these used 21 vCPU-hours."]}}